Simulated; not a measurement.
{"material": "amorphous B₁O₀.₉₁N₀.₃₉ on GaN", "family": "amorphous insulators on GaN and silicon carbide", "design": {"channel": "GaN", "host": "B", "guest": null, "share": 0.5, "nitrogen": 0.3}, "what": "one periodic stack of amorphous B₁O₀.₉₁N₀.₃₉ and GaN(0001), with two interfaces", "formula": "Ga120B63H18N147O63", "method": "Quenched from the melt with the learned potential PET-MAD, and partly relaxed in r²SCAN with the channel's inner planes held. The barriers use this stack's line-up, HSE06 edges for the channel, and dielectric-dependent PBE0 edges for the vibrating glass. The channel is two mirrored halves, whose backs are capped with hydrogen and face each other across a gap.", "check_against_measurements": {"summary": "Barriers for holes were compared with 18 photoemission values from three groups, mostly of simple oxides on GaN. A change of insulator within one group's values was 0.63 eV off, against 1.03 eV for predicting no change, but among the metal oxides alone it was hardly better than predicting no change. Barriers for electrons failed the same check (1.6 eV off, no better than no change), and oxynitrides, the interface's own dipole and the other properties are unchecked.", "properties": {"barrier for holes": {"bar": "missed, with an error in a change of 0.63 eV, where 0.5 was allowed and predicting no change gives 1.03", "least_change_taken_as_resolved": "0.65 eV"}}, "failed": {"barrier for electrons": "an error in a change of 1.63 eV, against a bar of 0.50 and 1.60 for predicting no change"}}, "known_limit": "Against 12 measured cases on GaN and SiC, ten of this method's conduction edges were within about 0.8 eV, as often high as low. MgO's was about 3 eV too low, and that of an oxide of Al and Ti 1.5 eV too high. So a change in the barrier for electrons between insulators was no better than predicting none.", "caveats": ["By our own rule, a cell is partly crystallised if its cations' strongest Bragg peak is over half a perfect crystal's. Glassy ones have 0.15 to 0.4 of it, and some lie between.", "The hybrid's gaps of these glasses can miss those of real films by about 2 eV either way. Silica's is 9.9 eV against a measured 8.9 (Afanas'ev and Stesmans, 2000), and MgO's barriers on GaN are 2.3 eV for holes and 0.1 for electrons, against a measured 1.2 and 2.8 (Supardan and colleagues, 2019)."], "quench_ps": 14.1, "partly_crystallised": false, "strongest_bragg_peak_of_the_cations": 0.124, "barriers_ev": {"electrons": 5.166, "holes": -0.213}, "r2scan_gap_at_one_k_point_ev": 0.123, "largest_force_left_ev_angstrom": 0.174, "structure_from_learned_potential": {"lattice_angstrom": [[9.567, 5.524, 0.0], [-9.567, 5.524, 0.0], [0.0, 0.0, 48.559]], "sites_fractional": [["Ga", 0.9995, 0.5017, 0.5735], ["Ga", 0.1685, 0.8471, 0.5788], ["Ga", 0.9997, 0.0081, 0.5755], ["Ga", 0.1647, 0.3376, 0.5748], ["Ga", 0.3229, 0.666, 0.581], ["Ga", 0.3358, 0.1759, 0.5724], ["Ga", 0.4943, 0.5, 0.5775], ["Ga", 0.6624, 0.8465, 0.5738], ["Ga", 0.5066, 0.0037, 0.5786], ["Ga", 0.6618, 0.3322, 0.5769], ["Ga", 0.8359, 0.6724, 0.5797], ["Ga", 0.8324, 0.1753, 0.5791], ["N", 0.1641, 0.6763, 0.5654], ["N", 0.3384, 0.0057, 0.5645], ["N", 0.1669, 0.171, 0.5628], ["N", 0.332, 0.5077, 0.5647], ["N", 0.4858, 0.8279, 0.5642], ["N", 0.5027, 0.3411, 0.5627], ["N", 0.6659, 0.6731, 0.5678], ["N", 0.8341, 0.0093, 0.564], ["N", 0.6658, 0.169, 0.5641], ["N", 0.8296, 0.503, 0.5657], ["N", 0.9988, 0.837, 0.5648], ["N", 0.9977, 0.3348, 0.5625], ["Ga", 0.1679, 0.669, 0.5246], ["Ga", 0.3342, 0.9995, 0.524], ["Ga", 0.1662, 0.1671, 0.5229], ["Ga", 0.3334, 0.5021, 0.5244], ["Ga", 0.4962, 0.832, 0.524], ["Ga", 0.5013, 0.3347, 0.523], ["Ga", 0.667, 0.6669, 0.5248], ["Ga", 0.8343, 0.0026, 0.5237], ["Ga", 0.6666, 0.1664, 0.5242], ["Ga", 0.8322, 0.5004, 0.5244], ["Ga", 0.0002, 0.833, 0.5244], ["Ga", 0.9989, 0.3323, 0.5232], ["N", 0.0, 0.5, 0.5111], ["N", 0.1667, 0.8333, 0.5111], ["N", 0.0, 0.0, 0.5111], ["N", 0.1667, 0.3333, 0.5111], ["N", 0.3333, 0.6667, 0.5111], ["N", 0.3333, 0.1667, 0.5111], ["N", 0.5, 0.5, 0.5111], ["N", 0.6667, 0.8333, 0.5111], ["N", 0.5, 0.0, 0.5111], ["N", 0.6667, 0.3333, 0.5111], ["N", 0.8333, 0.6667, 0.5111], ["N", 0.8333, 0.1667, 0.5111], ["Ga", 0.0, 0.5, 0.4708], ["Ga", 0.1667, 0.8333, 0.4708], ["Ga", 0.0, 0.0, 0.4708], ["Ga", 0.1667, 0.3333, 0.4708], ["Ga", 0.3333, 0.6667, 0.4708], ["Ga", 0.3333, 0.1667, 0.4708], ["Ga", 0.5, 0.5, 0.4708], ["Ga", 0.6667, 0.8333, 0.4708], ["Ga", 0.5, 0.0, 0.4708], ["Ga", 0.6667, 0.3333, 0.4708], ["Ga", 0.8333, 0.6667, 0.4708], ["Ga", 0.8333, 0.1667, 0.4708], ["N", 0.1667, 0.6667, 0.4577], ["N", 0.3333, 1.0, 0.4577], ["N", 0.1667, 0.1667, 0.4577], ["N", 0.3333, 0.5, 0.4577], ["N", 0.5, 0.8333, 0.4577], ["N", 0.5, 0.3333, 0.4577], ["N", 0.6667, 0.6667, 0.4577], ["N", 0.8333, 1.0, 0.4577], ["N", 0.6667, 0.1667, 0.4577], ["N", 0.8333, 0.5, 0.4577], ["N", 0.0, 0.8333, 0.4577], ["N", 1.0, 0.3333, 0.4577], ["Ga", 0.1667, 0.6667, 0.4173], ["Ga", 0.3333, 1.0, 0.4173], ["Ga", 0.1667, 0.1667, 0.4173], ["Ga", 0.3333, 0.5, 0.4173], ["Ga", 0.5, 0.8333, 0.4173], ["Ga", 0.5, 0.3333, 0.4173], ["Ga", 0.6667, 0.6667, 0.4173], ["Ga", 0.8333, 1.0, 0.4173], ["Ga", 0.6667, 0.1667, 0.4173], ["Ga", 0.8333, 0.5, 0.4173], ["Ga", 0.0, 0.8333, 0.4173], ["Ga", 1.0, 0.3333, 0.4173], ["N", 0.0, 0.5, 0.4042], ["N", 0.1667, 0.8333, 0.4042], ["N", 0.0, 0.0, 0.4042], ["N", 0.1667, 0.3333, 0.4042], ["N", 0.3333, 0.6667, 0.4042], ["N", 0.3333, 0.1667, 0.4042], ["N", 0.5, 0.5, 0.4042], ["N", 0.6667, 0.8333, 0.4042], ["N", 0.5, 0.0, 0.4042], ["N", 0.6667, 0.3333, 0.4042], ["N", 0.8333, 0.6667, 0.4042], ["N", 0.8333, 0.1667, 0.4042], ["Ga", 0.0, 0.5, 0.3639], ["Ga", 0.1667, 0.8333, 0.3639], ["Ga", 0.0, 0.0, 0.3639], ["Ga", 0.1667, 0.3333, 0.3639], ["Ga", 0.3333, 0.6667, 0.3639], ["Ga", 0.3333, 0.1667, 0.3639], ["Ga", 0.5, 0.5, 0.3639], ["Ga", 0.6667, 0.8333, 0.3639], ["Ga", 0.5, 0.0, 0.3639], ["Ga", 0.6667, 0.3333, 0.3639], ["Ga", 0.8333, 0.6667, 0.3639], ["Ga", 0.8333, 0.1667, 0.3639], ["N", 0.1667, 0.6667, 0.3507], ["N", 0.3333, 1.0, 0.3507], ["N", 0.1667, 0.1667, 0.3507], ["N", 0.3333, 0.5, 0.3507], ["N", 0.5, 0.8333, 0.3507], ["N", 0.5, 0.3333, 0.3507], ["N", 0.6667, 0.6667, 0.3507], ["N", 0.8333, 1.0, 0.3507], ["N", 0.6667, 0.1667, 0.3507], ["N", 0.8333, 0.5, 0.3507], ["N", 0.0, 0.8333, 0.3507], ["N", 1.0, 0.3333, 0.3507], ["H", 0.3333, 1.0, 0.3297], ["H", 0.1667, 0.1667, 0.3297], ["H", 0.3333, 0.5, 0.3297], ["H", 0.5, 0.8333, 0.3297], ["H", 0.6667, 0.6667, 0.3297], ["H", 0.6667, 0.1667, 0.3297], ["H", 0.8333, 0.5, 0.3297], ["H", 0.0, 0.8333, 0.3297], ["H", 1.0, 0.3333, 0.3297], ["Ga", 0.9988, 0.4999, 0.9992], ["Ga", 0.1701, 0.8317, 0.0027], ["Ga", 0.9916, 0.9919, 0.9995], ["Ga", 0.1641, 0.3245, 0.9991], ["Ga", 0.336, 0.663, 0.0067], ["Ga", 0.3335, 0.1631, 0.0019], ["Ga", 0.5039, 0.496, 0.0001], ["Ga", 0.6704, 0.8355, 0.0], ["Ga", 0.4955, 0.9845, 0.9969], ["Ga", 0.6619, 0.3305, 0.999], ["Ga", 0.8333, 0.6626, 0.0061], ["Ga", 0.8322, 0.1651, 0.9997], ["N", 0.1681, 0.6628, 0.014], ["N", 0.337, 0.9961, 0.0132], ["N", 0.1619, 0.1562, 0.0129], ["N", 0.3339, 0.4939, 0.0123], ["N", 0.5021, 0.8284, 0.0148], ["N", 0.4976, 0.3295, 0.0144], ["N", 0.6683, 0.6672, 0.0133], ["N", 0.8336, 0.0021, 0.0145], ["N", 0.659, 0.1593, 0.0108], ["N", 0.8322, 0.4947, 0.0137], ["N", 0.0021, 0.8294, 0.0134], ["N", 0.0024, 0.3354, 0.0122], ["Ga", 0.1656, 0.6656, 0.0546], ["Ga", 0.3355, 0.0003, 0.0536], ["Ga", 0.1657, 0.1649, 0.0533], ["Ga", 0.3333, 0.4973, 0.0539], ["Ga", 0.502, 0.8351, 0.0546], ["Ga", 0.5003, 0.3328, 0.0539], ["Ga", 0.6656, 0.6672, 0.0541], ["Ga", 0.8337, 0.001, 0.0538], ["Ga", 0.6652, 0.1652, 0.0522], ["Ga", 0.8329, 0.4976, 0.0542], ["Ga", 0.0011, 0.8347, 0.0544], ["Ga", 0.0004, 0.3334, 0.0529], ["N", 0.0, 0.5, 0.0667], ["N", 0.1667, 0.8333, 0.0667], ["N", 0.0, 0.0, 0.0667], ["N", 0.1667, 0.3333, 0.0667], ["N", 0.3333, 0.6667, 0.0667], ["N", 0.3333, 0.1667, 0.0667], ["N", 0.5, 0.5, 0.0667], ["N", 0.6667, 0.8333, 0.0667], ["N", 0.5, 0.0, 0.0667], ["N", 0.6667, 0.3333, 0.0667], ["N", 0.8333, 0.6667, 0.0667], ["N", 0.8333, 0.1667, 0.0667], ["Ga", 0.0, 0.5, 0.107], ["Ga", 0.1667, 0.8333, 0.107], ["Ga", 0.0, 0.0, 0.107], ["Ga", 0.1667, 0.3333, 0.107], ["Ga", 0.3333, 0.6667, 0.107], ["Ga", 0.3333, 0.1667, 0.107], ["Ga", 0.5, 0.5, 0.107], ["Ga", 0.6667, 0.8333, 0.107], ["Ga", 0.5, 0.0, 0.107], ["Ga", 0.6667, 0.3333, 0.107], ["Ga", 0.8333, 0.6667, 0.107], ["Ga", 0.8333, 0.1667, 0.107], ["N", 0.1667, 0.6667, 0.1202], ["N", 0.3333, 1.0, 0.1202], ["N", 0.1667, 0.1667, 0.1202], ["N", 0.3333, 0.5, 0.1202], ["N", 0.5, 0.8333, 0.1202], ["N", 0.5, 0.3333, 0.1202], ["N", 0.6667, 0.6667, 0.1202], ["N", 0.8333, 1.0, 0.1202], ["N", 0.6667, 0.1667, 0.1202], ["N", 0.8333, 0.5, 0.1202], ["N", 0.0, 0.8333, 0.1202], ["N", 1.0, 0.3333, 0.1202], ["Ga", 0.1667, 0.6667, 0.1605], ["Ga", 0.3333, 1.0, 0.1605], ["Ga", 0.1667, 0.1667, 0.1605], ["Ga", 0.3333, 0.5, 0.1605], ["Ga", 0.5, 0.8333, 0.1605], ["Ga", 0.5, 0.3333, 0.1605], ["Ga", 0.6667, 0.6667, 0.1605], ["Ga", 0.8333, 1.0, 0.1605], ["Ga", 0.6667, 0.1667, 0.1605], ["Ga", 0.8333, 0.5, 0.1605], ["Ga", 0.0, 0.8333, 0.1605], ["Ga", 1.0, 0.3333, 0.1605], ["N", 0.0, 0.5, 0.1736], ["N", 0.1667, 0.8333, 0.1736], ["N", 0.0, 0.0, 0.1736], ["N", 0.1667, 0.3333, 0.1736], ["N", 0.3333, 0.6667, 0.1736], ["N", 0.3333, 0.1667, 0.1736], ["N", 0.5, 0.5, 0.1736], ["N", 0.6667, 0.8333, 0.1736], ["N", 0.5, 0.0, 0.1736], ["N", 0.6667, 0.3333, 0.1736], ["N", 0.8333, 0.6667, 0.1736], ["N", 0.8333, 0.1667, 0.1736], ["Ga", 0.0, 0.5, 0.2139], ["Ga", 0.1667, 0.8333, 0.2139], ["Ga", 0.0, 0.0, 0.2139], ["Ga", 0.1667, 0.3333, 0.2139], ["Ga", 0.3333, 0.6667, 0.2139], ["Ga", 0.3333, 0.1667, 0.2139], ["Ga", 0.5, 0.5, 0.2139], ["Ga", 0.6667, 0.8333, 0.2139], ["Ga", 0.5, 0.0, 0.2139], ["Ga", 0.6667, 0.3333, 0.2139], ["Ga", 0.8333, 0.6667, 0.2139], ["Ga", 0.8333, 0.1667, 0.2139], ["N", 0.1667, 0.6667, 0.2271], ["N", 0.3333, 1.0, 0.2271], ["N", 0.1667, 0.1667, 0.2271], ["N", 0.3333, 0.5, 0.2271], ["N", 0.5, 0.8333, 0.2271], ["N", 0.5, 0.3333, 0.2271], ["N", 0.6667, 0.6667, 0.2271], ["N", 0.8333, 1.0, 0.2271], ["N", 0.6667, 0.1667, 0.2271], ["N", 0.8333, 0.5, 0.2271], ["N", 0.0, 0.8333, 0.2271], ["N", 1.0, 0.3333, 0.2271], ["H", 0.3333, 1.0, 0.2481], ["H", 0.1667, 0.1667, 0.2481], ["H", 0.3333, 0.5, 0.2481], ["H", 0.5, 0.8333, 0.2481], ["H", 0.6667, 0.6667, 0.2481], ["H", 0.6667, 0.1667, 0.2481], ["H", 0.8333, 0.5, 0.2481], ["H", 0.0, 0.8333, 0.2481], ["H", 1.0, 0.3333, 0.2481], ["B", 0.5932, 0.4298, 0.9505], ["O", 0.5718, 0.0802, 0.8437], ["O", 0.3671, 0.4138, 0.7386], ["B", 0.5924, 0.3145, 0.675], ["B", 0.3969, 0.3883, 0.7134], ["O", 0.5627, 0.1997, 0.6584], ["B", 0.3744, 0.4154, 0.7668], ["B", 0.781, 0.1422, 0.7905], ["N", 0.3317, 0.6767, 0.7698], ["B", 0.843, 0.0384, 0.6971], ["N", 0.1924, 0.9288, 0.6174], ["B", 0.2531, 0.3773, 0.9431], ["O", 0.9085, 0.4879, 0.8199], ["N", 0.5488, 0.8541, 0.7449], ["B", 0.8592, 0.1661, 0.9381], ["B", 0.3242, 0.0528, 0.6192], ["O", 0.8696, 0.4037, 0.6505], ["O", 0.5436, 0.8301, 0.6944], ["B", 0.8923, 0.7083, 0.6447], ["O", 0.37, 0.1583, 0.9645], ["N", 0.7484, 0.8768, 0.6366], ["N", 0.4659, 0.5594, 0.8969], ["N", 0.471, 0.3867, 0.7818], ["B", 0.7438, 0.8156, 0.8674], ["N", 0.1432, 0.0362, 0.6858], ["B", 0.399, 0.7505, 0.6941], ["N", 0.4485, 0.8835, 0.9606], ["O", 0.7082, 0.8187, 0.8393], ["B", 0.7936, 0.2683, 0.8985], ["B", 0.58, 0.3726, 0.8486], ["B", 0.9996, 0.8781, 0.8795], ["O", 0.2699, 0.2174, 0.8044], ["O", 0.1477, 0.3262, 0.6115], ["O", 0.5648, 0.4114, 0.6621], ["B", 0.612, 0.3541, 0.9005], ["B", 0.897, 0.3613, 0.8168], ["O", 0.0998, 0.9899, 0.8135], ["B", 0.3654, 0.3216, 0.6257], ["B", 0.611, 0.8927, 0.7184], ["N", 0.2164, 0.8613, 0.706], ["O", 0.6435, 0.9778, 0.6042], ["B", 0.3731, 0.7122, 0.6425], ["B", 0.0338, 0.5437, 0.7505], ["O", 0.6302, 0.6481, 0.6627], ["B", 0.6508, 0.9292, 0.7666], ["B", 0.1163, 0.6751, 0.9522], ["O", 0.3235, 0.3481, 0.9231], ["B", 0.361, 0.1143, 0.9403], ["N", 0.1055, 0.6909, 0.7434], ["N", 0.4954, 0.6798, 0.8086], ["O", 0.7133, 0.4702, 0.8419], ["B", 0.4019, 0.7536, 0.7458], ["O", 0.076, 0.3276, 0.6564], ["B", 0.5532, 0.5157, 0.6739], ["B", 0.1693, 0.3227, 0.6381], ["O", 0.1232, 0.241, 0.6973], ["N", 0.8716, 0.8349, 0.8737], ["O", 0.8482, 0.2402, 0.615], ["N", 0.8062, 0.2412, 0.869], ["B", 0.0795, 0.9593, 0.7857], ["B", 0.6356, 0.8952, 0.6249], ["O", 0.892, 0.1629, 0.6837], ["B", 0.8866, 0.0091, 0.7774], ["B", 0.5635, 0.1997, 0.6306], ["B", 0.5447, 0.7104, 0.9032], ["O", 0.8995, 0.4769, 0.758], ["O", 0.2798, 0.309, 0.6478], ["O", 0.2824, 0.397, 0.8662], ["B", 0.2454, 0.5851, 0.923], ["O", 0.9818, 0.3273, 0.8319], ["B", 0.6814, 0.1578, 0.8553], ["O", 0.907, 0.698, 0.7629], ["O", 0.4547, 0.062, 0.6191], ["O", 0.4752, 0.5014, 0.6967], ["B", 0.0457, 0.7629, 0.7586], ["B", 0.5994, 0.7493, 0.8242], ["B", 0.2286, 0.5289, 0.7653], ["B", 0.0742, 0.9388, 0.6263], ["O", 0.0371, 0.2584, 0.873], ["N", 0.5709, 0.4204, 0.9208], ["N", 0.9992, 0.9986, 0.6141], ["N", 0.1303, 0.9211, 0.8864], ["O", 0.917, 0.9222, 0.9653], ["N", 0.3248, 0.7235, 0.7196], ["B", 0.3238, 0.5005, 0.8857], ["O", 0.668, 0.3795, 0.9631], ["B", 0.888, 0.9195, 0.6327], ["B", 0.4577, 0.4468, 0.9136], ["O", 0.7916, 0.2604, 0.8011], ["B", 0.4101, 0.3091, 0.8066], ["B", 0.2126, 0.7552, 0.7228], ["N", 0.738, 0.5036, 0.7912], ["B", 0.7831, 0.4903, 0.8172], ["O", 0.1903, 0.8195, 0.9638], ["N", 0.6796, 0.4796, 0.7474], ["O", 0.8559, 0.0428, 0.9323], ["B", 0.9406, 0.5423, 0.6568], ["B", 0.9092, 0.3637, 0.6268], ["B", 0.1319, 0.5932, 0.6283], ["O", 0.1318, 0.888, 0.7718], ["O", 0.1498, 0.1652, 0.8474], ["O", 0.5293, 0.4954, 0.9633], ["N", 0.5204, 0.7725, 0.637], ["O", 0.474, 0.3099, 0.8303], ["O", 0.656, 0.0415, 0.7796], ["O", 0.3315, 0.6989, 0.6695], ["O", 0.5481, 0.3317, 0.8753], ["O", 0.8779, 0.2526, 0.9162], ["O", 0.0819, 0.6219, 0.6515], ["B", 0.3896, 0.6179, 0.7896], ["B", 0.1747, 0.1255, 0.8225], ["O", 0.1849, 0.2863, 0.9634], ["O", 0.3371, 0.1878, 0.6144], ["B", 0.8176, 0.9426, 0.9527], ["N", 0.2981, 0.4692, 0.7811], ["O", 0.7015, 0.3069, 0.9072], ["O", 0.8971, 0.1266, 0.7891], ["O", 0.8616, 0.6752, 0.618], ["O", 0.0073, 0.5676, 0.9635], ["B", 0.9443, 0.2754, 0.8579], ["N", 0.224, 0.6978, 0.9328], ["B", 0.6157, 0.4508, 0.7747], ["N", 0.9678, 0.8647, 0.6513], ["B", 0.1924, 0.951, 0.696], ["B", 0.6283, 0.7515, 0.6492], ["O", 0.2404, 0.5507, 0.8956], ["O", 0.0233, 0.4842, 0.6123], ["B", 0.9982, 0.9483, 0.6773], ["O", 0.877, 0.6159, 0.665], ["O", 0.4487, 0.4418, 0.6134], ["O", 0.7581, 0.9017, 0.7697], ["O", 0.1039, 0.4684, 0.7526], ["O", 0.745, 0.0021, 0.7165], ["O", 0.001, 0.0007, 0.771], ["O", 0.6441, 0.8021, 0.8862], ["N", 0.2742, 0.6596, 0.6201], ["O", 0.8468, 0.2068, 0.9635], ["B", 0.5472, 0.8437, 0.9484], ["B", 0.6584, 0.4053, 0.7241], ["B", 0.159, 0.2761, 0.8615], ["N", 0.6736, 0.8712, 0.9621], ["B", 0.2429, 0.9903, 0.9004], ["B", 0.031, 0.2462, 0.6793], ["O", 0.891, 0.9481, 0.6904], ["O", 0.3381, 0.2509, 0.7041], ["O", 0.6371, 0.3068, 0.6141], ["N", 0.3567, 0.0613, 0.916], ["B", 0.204, 0.1806, 0.6958], ["N", 0.6404, 0.3335, 0.702], ["B", 0.8236, 0.5481, 0.7642], ["O", 0.5033, 0.7629, 0.9247], ["O", 0.2521, 0.5031, 0.9434], ["B", 0.3112, 0.8174, 0.9502]]}, "structure_after_r2scan": {"lattice_angstrom": [[9.567, 5.524, 0.0], [-9.567, 5.524, 0.0], [0.0, 0.0, 48.559]], "sites_fractional": [["Ga", 0.0001, 0.5003, 0.5742], ["Ga", 0.17, 0.847, 0.5795], ["Ga", 0.0006, 0.0073, 0.5762], ["Ga", 0.1669, 0.3368, 0.5757], ["Ga", 0.3236, 0.6645, 0.581], ["Ga", 0.3369, 0.1749, 0.5735], ["Ga", 0.4981, 0.5007, 0.5774], ["Ga", 0.6632, 0.8458, 0.5745], ["Ga", 0.5085, 0.0018, 0.5799], ["Ga", 0.6625, 0.3304, 0.5775], ["Ga", 0.8385, 0.672, 0.5802], ["Ga", 0.8339, 0.1733, 0.5799], ["N", 0.1639, 0.675, 0.5654], ["N", 0.3405, 0.0057, 0.5648], ["N", 0.1684, 0.1702, 0.5631], ["N", 0.3341, 0.5064, 0.5647], ["N", 0.4865, 0.8269, 0.5641], ["N", 0.5036, 0.3389, 0.5627], ["N", 0.669, 0.6738, 0.5674], ["N", 0.835, 0.0084, 0.5641], ["N", 0.6674, 0.1669, 0.5645], ["N", 0.8302, 0.5014, 0.5657], ["N", 0.0008, 0.837, 0.5647], ["N", 0.9999, 0.334, 0.5629], ["Ga", 0.1677, 0.6691, 0.5249], ["Ga", 0.3346, 0.9995, 0.5245], ["Ga", 0.1665, 0.1671, 0.5234], ["Ga", 0.3336, 0.5019, 0.5246], ["Ga", 0.4962, 0.8321, 0.5243], ["Ga", 0.5012, 0.3343, 0.5233], ["Ga", 0.6676, 0.6673, 0.5252], ["Ga", 0.8344, 0.0026, 0.524], ["Ga", 0.6667, 0.166, 0.5247], ["Ga", 0.8322, 0.5002, 0.5247], ["Ga", 0.0005, 0.8331, 0.5247], ["Ga", 0.9993, 0.3322, 0.5236], ["N", 0.0, 0.5, 0.5111], ["N", 0.1667, 0.8333, 0.5111], ["N", 0.0, 0.0, 0.5111], ["N", 0.1667, 0.3333, 0.5111], ["N", 0.3333, 0.6667, 0.5111], ["N", 0.3333, 0.1667, 0.5111], ["N", 0.5, 0.5, 0.5111], ["N", 0.6667, 0.8333, 0.5111], ["N", 0.5, 0.0, 0.5111], ["N", 0.6667, 0.3333, 0.5111], ["N", 0.8333, 0.6667, 0.5111], ["N", 0.8333, 0.1667, 0.5111], ["Ga", 0.0, 0.5, 0.4708], ["Ga", 0.1667, 0.8333, 0.4708], ["Ga", 0.0, 0.0, 0.4708], ["Ga", 0.1667, 0.3333, 0.4708], ["Ga", 0.3333, 0.6667, 0.4708], ["Ga", 0.3333, 0.1667, 0.4708], ["Ga", 0.5, 0.5, 0.4708], ["Ga", 0.6667, 0.8333, 0.4708], ["Ga", 0.5, 0.0, 0.4708], ["Ga", 0.6667, 0.3333, 0.4708], ["Ga", 0.8333, 0.6667, 0.4708], ["Ga", 0.8333, 0.1667, 0.4708], ["N", 0.1667, 0.6667, 0.4577], ["N", 0.3333, 1.0, 0.4577], ["N", 0.1667, 0.1667, 0.4577], ["N", 0.3333, 0.5, 0.4577], ["N", 0.5, 0.8333, 0.4577], ["N", 0.5, 0.3333, 0.4577], ["N", 0.6667, 0.6667, 0.4577], ["N", 0.8333, 1.0, 0.4577], ["N", 0.6667, 0.1667, 0.4577], ["N", 0.8333, 0.5, 0.4577], ["N", 0.0, 0.8333, 0.4577], ["N", 1.0, 0.3333, 0.4577], ["Ga", 0.1667, 0.6667, 0.4173], ["Ga", 0.3333, 1.0, 0.4173], ["Ga", 0.1667, 0.1667, 0.4173], ["Ga", 0.3333, 0.5, 0.4173], ["Ga", 0.5, 0.8333, 0.4173], ["Ga", 0.5, 0.3333, 0.4173], ["Ga", 0.6667, 0.6667, 0.4173], ["Ga", 0.8333, 1.0, 0.4173], ["Ga", 0.6667, 0.1667, 0.4173], ["Ga", 0.8333, 0.5, 0.4173], ["Ga", 0.0, 0.8333, 0.4173], ["Ga", 1.0, 0.3333, 0.4173], ["N", 0.0, 0.5, 0.4042], ["N", 0.1667, 0.8333, 0.4042], ["N", 0.0, 0.0, 0.4042], ["N", 0.1667, 0.3333, 0.4042], ["N", 0.3333, 0.6667, 0.4042], ["N", 0.3333, 0.1667, 0.4042], ["N", 0.5, 0.5, 0.4042], ["N", 0.6667, 0.8333, 0.4042], ["N", 0.5, 0.0, 0.4042], ["N", 0.6667, 0.3333, 0.4042], ["N", 0.8333, 0.6667, 0.4042], ["N", 0.8333, 0.1667, 0.4042], ["Ga", 0.0, 0.5, 0.3639], ["Ga", 0.1667, 0.8333, 0.3639], ["Ga", 0.0, 0.0, 0.3639], ["Ga", 0.1667, 0.3333, 0.3639], ["Ga", 0.3333, 0.6667, 0.3639], ["Ga", 0.3333, 0.1667, 0.3639], ["Ga", 0.5, 0.5, 0.3639], ["Ga", 0.6667, 0.8333, 0.3639], ["Ga", 0.5, 0.0, 0.3639], ["Ga", 0.6667, 0.3333, 0.3639], ["Ga", 0.8333, 0.6667, 0.3639], ["Ga", 0.8333, 0.1667, 0.3639], ["N", 0.1667, 0.6667, 0.3507], ["N", 0.3333, 1.0, 0.3507], ["N", 0.1667, 0.1667, 0.3507], ["N", 0.3333, 0.5, 0.3507], ["N", 0.5, 0.8333, 0.3507], ["N", 0.5, 0.3333, 0.3507], ["N", 0.6667, 0.6667, 0.3507], ["N", 0.8333, 1.0, 0.3507], ["N", 0.6667, 0.1667, 0.3507], ["N", 0.8333, 0.5, 0.3507], ["N", 0.0, 0.8333, 0.3507], ["N", 1.0, 0.3333, 0.3507], ["H", 0.3333, 1.0, 0.3297], ["H", 0.1667, 0.1667, 0.3297], ["H", 0.3333, 0.5, 0.3297], ["H", 0.5, 0.8333, 0.3297], ["H", 0.6667, 0.6667, 0.3297], ["H", 0.6667, 0.1667, 0.3297], ["H", 0.8333, 0.5, 0.3297], ["H", 0.0, 0.8333, 0.3297], ["H", 1.0, 0.3333, 0.3297], ["Ga", 0.0002, 0.4984, 0.9994], ["Ga", 0.166, 0.8312, 0.0021], ["Ga", 0.99, 0.9907, 0.9989], ["Ga", 0.1649, 0.3243, 0.9992], ["Ga", 0.3372, 0.6662, 0.0056], ["Ga", 0.3355, 0.1655, 0.0009], ["Ga", 0.5018, 0.5011, 0.0006], ["Ga", 0.6716, 0.8379, 0.999], ["Ga", 0.4934, 0.9858, 0.9966], ["Ga", 0.667, 0.3403, 0.9993], ["Ga", 0.8233, 0.6459, 0.0005], ["Ga", 0.8314, 0.1672, 0.0008], ["N", 0.1694, 0.6649, 0.0139], ["N", 0.3342, 0.9964, 0.013], ["N", 0.1627, 0.1549, 0.0128], ["N", 0.3319, 0.4958, 0.013], ["N", 0.5039, 0.8308, 0.0146], ["N", 0.4984, 0.3334, 0.014], ["N", 0.6703, 0.6694, 0.013], ["N", 0.8338, 0.0035, 0.0145], ["N", 0.6567, 0.163, 0.0108], ["N", 0.8371, 0.4927, 0.0153], ["N", 0.9935, 0.8223, 0.0117], ["N", 0.0053, 0.3357, 0.013], ["Ga", 0.1658, 0.6659, 0.0542], ["Ga", 0.3348, 0.0002, 0.0532], ["Ga", 0.1658, 0.1644, 0.053], ["Ga", 0.3329, 0.498, 0.0537], ["Ga", 0.5022, 0.8349, 0.0541], ["Ga", 0.5002, 0.3333, 0.0536], ["Ga", 0.6676, 0.6681, 0.0532], ["Ga", 0.8336, 0.0007, 0.0537], ["Ga", 0.6643, 0.166, 0.0521], ["Ga", 0.8338, 0.499, 0.0543], ["Ga", 0.9983, 0.8321, 0.0528], ["Ga", 0.0011, 0.3341, 0.0531], ["N", 0.0, 0.5, 0.0667], ["N", 0.1667, 0.8333, 0.0667], ["N", 0.0, 0.0, 0.0667], ["N", 0.1667, 0.3333, 0.0667], ["N", 0.3333, 0.6667, 0.0667], ["N", 0.3333, 0.1667, 0.0667], ["N", 0.5, 0.5, 0.0667], ["N", 0.6667, 0.8333, 0.0667], ["N", 0.5, 0.0, 0.0667], ["N", 0.6667, 0.3333, 0.0667], ["N", 0.8333, 0.6667, 0.0667], ["N", 0.8333, 0.1667, 0.0667], ["Ga", 0.0, 0.5, 0.107], ["Ga", 0.1667, 0.8333, 0.107], ["Ga", 0.0, 0.0, 0.107], ["Ga", 0.1667, 0.3333, 0.107], ["Ga", 0.3333, 0.6667, 0.107], ["Ga", 0.3333, 0.1667, 0.107], ["Ga", 0.5, 0.5, 0.107], ["Ga", 0.6667, 0.8333, 0.107], ["Ga", 0.5, 0.0, 0.107], ["Ga", 0.6667, 0.3333, 0.107], ["Ga", 0.8333, 0.6667, 0.107], ["Ga", 0.8333, 0.1667, 0.107], ["N", 0.1667, 0.6667, 0.1202], ["N", 0.3333, 1.0, 0.1202], ["N", 0.1667, 0.1667, 0.1202], ["N", 0.3333, 0.5, 0.1202], ["N", 0.5, 0.8333, 0.1202], ["N", 0.5, 0.3333, 0.1202], ["N", 0.6667, 0.6667, 0.1202], ["N", 0.8333, 1.0, 0.1202], ["N", 0.6667, 0.1667, 0.1202], ["N", 0.8333, 0.5, 0.1202], ["N", 0.0, 0.8333, 0.1202], ["N", 1.0, 0.3333, 0.1202], ["Ga", 0.1667, 0.6667, 0.1605], ["Ga", 0.3333, 1.0, 0.1605], ["Ga", 0.1667, 0.1667, 0.1605], ["Ga", 0.3333, 0.5, 0.1605], ["Ga", 0.5, 0.8333, 0.1605], ["Ga", 0.5, 0.3333, 0.1605], ["Ga", 0.6667, 0.6667, 0.1605], ["Ga", 0.8333, 1.0, 0.1605], ["Ga", 0.6667, 0.1667, 0.1605], ["Ga", 0.8333, 0.5, 0.1605], ["Ga", 0.0, 0.8333, 0.1605], ["Ga", 1.0, 0.3333, 0.1605], ["N", 0.0, 0.5, 0.1736], ["N", 0.1667, 0.8333, 0.1736], ["N", 0.0, 0.0, 0.1736], ["N", 0.1667, 0.3333, 0.1736], ["N", 0.3333, 0.6667, 0.1736], ["N", 0.3333, 0.1667, 0.1736], ["N", 0.5, 0.5, 0.1736], ["N", 0.6667, 0.8333, 0.1736], ["N", 0.5, 0.0, 0.1736], ["N", 0.6667, 0.3333, 0.1736], ["N", 0.8333, 0.6667, 0.1736], ["N", 0.8333, 0.1667, 0.1736], ["Ga", 0.0, 0.5, 0.2139], ["Ga", 0.1667, 0.8333, 0.2139], ["Ga", 0.0, 0.0, 0.2139], ["Ga", 0.1667, 0.3333, 0.2139], ["Ga", 0.3333, 0.6667, 0.2139], ["Ga", 0.3333, 0.1667, 0.2139], ["Ga", 0.5, 0.5, 0.2139], ["Ga", 0.6667, 0.8333, 0.2139], ["Ga", 0.5, 0.0, 0.2139], ["Ga", 0.6667, 0.3333, 0.2139], ["Ga", 0.8333, 0.6667, 0.2139], ["Ga", 0.8333, 0.1667, 0.2139], ["N", 0.1667, 0.6667, 0.2271], ["N", 0.3333, 1.0, 0.2271], ["N", 0.1667, 0.1667, 0.2271], ["N", 0.3333, 0.5, 0.2271], ["N", 0.5, 0.8333, 0.2271], ["N", 0.5, 0.3333, 0.2271], ["N", 0.6667, 0.6667, 0.2271], ["N", 0.8333, 1.0, 0.2271], ["N", 0.6667, 0.1667, 0.2271], ["N", 0.8333, 0.5, 0.2271], ["N", 0.0, 0.8333, 0.2271], ["N", 1.0, 0.3333, 0.2271], ["H", 0.3333, 1.0, 0.2481], ["H", 0.1667, 0.1667, 0.2481], ["H", 0.3333, 0.5, 0.2481], ["H", 0.5, 0.8333, 0.2481], ["H", 0.6667, 0.6667, 0.2481], ["H", 0.6667, 0.1667, 0.2481], ["H", 0.8333, 0.5, 0.2481], ["H", 0.0, 0.8333, 0.2481], ["H", 1.0, 0.3333, 0.2481], ["B", 0.6058, 0.4781, 0.9525], ["O", 0.5778, 0.075, 0.8556], ["O", 0.3972, 0.3372, 0.741], ["B", 0.6117, 0.3124, 0.6768], ["B", 0.4232, 0.3551, 0.7143], ["O", 0.5738, 0.1964, 0.6592], ["B", 0.419, 0.3983, 0.7666], ["B", 0.8006, 0.1266, 0.7927], ["N", 0.3744, 0.6864, 0.7675], ["B", 0.8649, 0.0825, 0.6949], ["N", 0.1944, 0.9335, 0.6174], ["B", 0.2582, 0.3788, 0.9434], ["O", 0.9239, 0.4573, 0.8279], ["N", 0.5752, 0.8715, 0.7403], ["B", 0.8784, 0.2023, 0.9409], ["B", 0.3284, 0.0539, 0.6198], ["O", 0.8751, 0.3985, 0.6512], ["O", 0.5522, 0.8482, 0.6899], ["B", 0.8996, 0.7072, 0.6448], ["O", 0.4028, 0.1761, 0.9649], ["N", 0.7443, 0.8584, 0.6351], ["N", 0.4662, 0.5619, 0.8986], ["N", 0.5065, 0.3776, 0.7861], ["B", 0.7465, 0.7851, 0.8731], ["N", 0.1445, 0.0276, 0.6854], ["B", 0.4095, 0.761, 0.6922], ["N", 0.4447, 0.8845, 0.9609], ["O", 0.6513, 0.7647, 0.8517], ["B", 0.8242, 0.3015, 0.9033], ["B", 0.5916, 0.362, 0.8528], ["B", 0.007, 0.8583, 0.8752], ["O", 0.2899, 0.2398, 0.8081], ["O", 0.1668, 0.3312, 0.6123], ["O", 0.5876, 0.4127, 0.664], ["B", 0.6331, 0.3773, 0.9044], ["B", 0.9086, 0.3305, 0.8232], ["O", 0.1276, 0.003, 0.8137], ["B", 0.3862, 0.3298, 0.6261], ["B", 0.6255, 0.9151, 0.7134], ["N", 0.2023, 0.8384, 0.7046], ["O", 0.6414, 0.9693, 0.6049], ["B", 0.3738, 0.7059, 0.6419], ["B", 0.0728, 0.5405, 0.7533], ["O", 0.6277, 0.642, 0.6657], ["B", 0.6825, 0.9413, 0.7612], ["B", 0.1139, 0.6769, 0.9526], ["O", 0.3294, 0.348, 0.9239], ["B", 0.3649, 0.1203, 0.941], ["N", 0.1297, 0.6862, 0.7458], ["N", 0.5559, 0.6923, 0.8028], ["O", 0.7271, 0.4498, 0.8463], ["B", 0.4304, 0.7669, 0.7435], ["O", 0.1114, 0.3555, 0.6575], ["B", 0.5683, 0.5096, 0.6774], ["B", 0.1959, 0.3396, 0.6389], ["O", 0.1596, 0.2518, 0.6961], ["N", 0.8785, 0.8102, 0.8684], ["O", 0.8568, 0.2342, 0.6161], ["N", 0.8226, 0.2388, 0.8768], ["B", 0.1054, 0.9615, 0.7866], ["B", 0.6316, 0.8772, 0.6243], ["O", 0.9366, 0.2213, 0.6891], ["B", 0.9169, 0.0134, 0.774], ["B", 0.5704, 0.1959, 0.6317], ["B", 0.5571, 0.7083, 0.9072], ["O", 0.9443, 0.467, 0.7642], ["O", 0.3067, 0.3259, 0.6482], ["O", 0.287, 0.3989, 0.8676], ["B", 0.2448, 0.5846, 0.9234], ["O", 0.9858, 0.288, 0.8386], ["B", 0.6937, 0.1541, 0.8645], ["O", 0.9322, 0.6792, 0.7688], ["O", 0.4573, 0.0595, 0.6197], ["O", 0.4981, 0.4845, 0.7016], ["B", 0.0687, 0.7525, 0.7625], ["B", 0.6077, 0.7273, 0.8268], ["B", 0.2803, 0.5373, 0.7611], ["B", 0.0746, 0.9403, 0.6266], ["O", 0.0515, 0.2438, 0.8807], ["N", 0.5836, 0.4408, 0.9241], ["N", 0.9982, 0.9988, 0.6146], ["N", 0.1399, 0.9058, 0.8823], ["O", 0.9216, 0.9428, 0.9641], ["N", 0.3439, 0.735, 0.7184], ["B", 0.3258, 0.5034, 0.8867], ["O", 0.7059, 0.4769, 0.9702], ["B", 0.8864, 0.9125, 0.6328], ["B", 0.462, 0.4509, 0.9145], ["O", 0.8044, 0.2345, 0.8066], ["B", 0.4329, 0.3086, 0.8105], ["B", 0.2219, 0.7492, 0.723], ["N", 0.7693, 0.4812, 0.796], ["B", 0.8041, 0.4667, 0.8227], ["O", 0.1879, 0.8236, 0.9634], ["N", 0.7138, 0.4545, 0.7516], ["O", 0.8617, 0.0752, 0.9338], ["B", 0.9441, 0.538, 0.6573], ["B", 0.9138, 0.3591, 0.6276], ["B", 0.1332, 0.5904, 0.6284], ["O", 0.153, 0.881, 0.7747], ["O", 0.1577, 0.1623, 0.8498], ["O", 0.5172, 0.5192, 0.9634], ["N", 0.5172, 0.7519, 0.6352], ["O", 0.4845, 0.2943, 0.835], ["O", 0.6792, 0.0336, 0.7795], ["O", 0.3341, 0.6983, 0.6685], ["O", 0.559, 0.3398, 0.8804], ["O", 0.9196, 0.3087, 0.922], ["O", 0.0848, 0.6178, 0.6517], ["B", 0.4484, 0.6305, 0.7839], ["B", 0.1924, 0.1358, 0.8243], ["O", 0.1902, 0.2872, 0.9639], ["O", 0.3456, 0.1914, 0.6149], ["B", 0.8213, 0.9653, 0.9522], ["N", 0.3642, 0.4849, 0.7734], ["O", 0.7355, 0.3473, 0.9113], ["O", 0.9181, 0.1133, 0.7909], ["O", 0.8748, 0.6743, 0.6177], ["O", 0.0039, 0.5747, 0.965], ["B", 0.955, 0.2551, 0.8656], ["N", 0.2212, 0.6958, 0.9338], ["B", 0.6495, 0.4307, 0.7791], ["N", 0.9663, 0.8619, 0.6513], ["B", 0.1868, 0.9348, 0.6951], ["B", 0.6255, 0.736, 0.6492], ["O", 0.2414, 0.5533, 0.8962], ["O", 0.0242, 0.48, 0.6124], ["B", 0.002, 0.9583, 0.6762], ["O", 0.8812, 0.6129, 0.6647], ["O", 0.4738, 0.447, 0.6133], ["O", 0.7988, 0.9276, 0.7591], ["O", 0.15, 0.4722, 0.7506], ["O", 0.7512, 0.0341, 0.7102], ["O", 0.0302, 0.9996, 0.7698], ["O", 0.691, 0.7856, 0.899], ["N", 0.2741, 0.6595, 0.6194], ["O", 0.8492, 0.231, 0.9663], ["B", 0.547, 0.8504, 0.9482], ["B", 0.6875, 0.3894, 0.7272], ["B", 0.1686, 0.2698, 0.8651], ["N", 0.6773, 0.8875, 0.9617], ["B", 0.2385, 0.9811, 0.8993], ["B", 0.0722, 0.2796, 0.6816], ["O", 0.9058, 0.9915, 0.6837], ["O", 0.3603, 0.2314, 0.6989], ["O", 0.6443, 0.3011, 0.6144], ["N", 0.3373, 0.0514, 0.9182], ["B", 0.2237, 0.1746, 0.6936], ["N", 0.6615, 0.3265, 0.7034], ["B", 0.8582, 0.5283, 0.7697], ["O", 0.5021, 0.7678, 0.9249], ["O", 0.2532, 0.5028, 0.9439], ["B", 0.3071, 0.8182, 0.9502]]}, "definitions": "The barrier for holes is the channel's valence edge less the insulator's, and that for electrons is the insulator's conduction edge less the channel's. By our own rule, the glass's valence edge passes over one filled level for every 20 anions, which in oxides usually puts it 0.2 to 0.7 eV under the highest, and with nitrogen can put it further. Its conduction edge passes over up to as many empty levels that are spread over fewer than ten atoms.", "run_times": ["r²SCAN and HSE06 on the channel's crystal (4 atoms): 11 s on 16 vCPUs (Intel Xeon).", "melt, quench and vibrations of the glass with PET-MAD, 6 runs (136 atoms): 3,403 to 3,578 s each on 4 vCPUs (AMD EPYC).", "r²SCAN relaxation of the glass in the DFT code, 6 runs (136 atoms): 225 to 454 s each on 16 vCPUs (AMD EPYC).", "levels of the glass in the DFT code, once with HSE06 and twice with dielectric-dependent PBE0, 6 runs (136 atoms): 219 to 426 s each on 16 vCPUs (AMD EPYC, Intel Xeon).", "melt and quench of the insulator on the channel with PET-MAD, 10 runs (321 atoms): 818 to 4,338 s each on 16 vCPUs (AMD EPYC, Intel Xeon).", "r²SCAN relaxation of the stack in the DFT code, 10 runs (411 atoms): 404 to 1,639 s each on 16 vCPUs (AMD EPYC, Intel Xeon)."]}